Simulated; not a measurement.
{"formula": "Pt9In2Sb", "space_group": "P4/mmm", "property": "electric field gradients and quadrupole couplings", "method": {"name": "r²SCAN", "program": "dft", "known_error": "These runs use's own PAW data, which differ from the ground state's."}, "notes": ["The gradients are for atoms at rest. Vzz is the tensor's principal value of largest size. A coupling is the size of eQVzz/h, for the isotope's tabulated quadrupole moment Q (Stone, IAEA, INDC(NDS)-0833, 2021). A site's number counts its element's sites in the structure's order.", "Spin–orbit coupling is left out, which can move the gradients at and beside Pt, In and Sb. In our tests it moved some heavy elements' by next to nothing, and Bi's in Bi₂Se₃ by over half."], "caution": "Some of these results are doubtful; see the notes after them.", "values": {"sites": {"Pt1": {"Vzz_1e21_V_per_m2": -23.2, "asymmetry": 0.0, "Vzz_axis": "along c"}, "Pt2": {"Vzz_1e21_V_per_m2": -10.9, "asymmetry": 0.07, "Vzz_axis": "at right angles to c"}, "Pt3": {"Vzz_1e21_V_per_m2": -9.61, "asymmetry": 0.0, "Vzz_axis": "along c"}, "Pt4": {"Vzz_1e21_V_per_m2": -14.9, "asymmetry": 0.09, "Vzz_axis": "at right angles to c"}, "In": {"Vzz_1e21_V_per_m2": 0.07, "asymmetry": 0.0, "isotope": "115In", "quadrupole_coupling_size_MHz": 1.26, "highest_NQR_line_MHz": 0.21}, "Sb": {"Vzz_1e21_V_per_m2": 0.55, "asymmetry": 0.0, "isotope": "121Sb", "quadrupole_coupling_size_MHz": 7.22, "highest_NQR_line_MHz": 2.17}}}, "structure": {"cell": {"a": 4.023, "c": 12.075}, "sites": [["Pt", "1a", 0, 0, 0], ["Pt", "2e", 0, 0.5, 0.5], ["Pt", "2g", 0, 0, 0.3331], ["Pt", "4i", 0, 0.5, 0.1673], ["In", "2h", 0.5, 0.5, 0.3369], ["Sb", "1c", 0.5, 0.5, 0]], "relaxed_in": "r²SCAN", "starting_structure": "a calculated one from the Alexandria database"}, "ground_state": {"method": "r²SCAN", "program": "dft", "energy_above_hull_meV_per_atom": 16, "magnetic_order": "none"}, "notes_on_the_results": {"notes": ["By Löwdin's projections in the DFT code, Pt1's d orbitals hold 9.09 electrons, and dxy + dx²−y² − (dxz + dyz)/2 − dz² is −0.01, with z along the axis of Vzz; Pt2's d orbitals hold 9.03 electrons, and dxy + dx²−y² − (dxz + dyz)/2 − dz² is +0.06, with z along the axis of Vzz; Pt4's d orbitals hold 9.06 electrons, and dxy + dx²−y² − (dxz + dyz)/2 − dz² is +0.03, with z along the axis of Vzz. These counts move charge from anions to cations, so they compare only between sites with like neighbours, and to about 0.03 electron. A positive imbalance makes Vzz more positive, but uneven p orbitals, which aren't counted, often outweigh it.", "The gradient at Pt1, Pt2, Pt3 and Pt4 is what is left of large parts that cancel.", "At In and Sb, a coarser mesh of k-points may change the gradient by up to a quarter, or by 0.04 × 10²¹ V/m² where it is small.", "We haven't compared a gradient at Pt1, Pt2, Pt3 and Pt4 with measurement, so the known error doesn't cover it."]}, "run_times": {"this_property": ["r²SCAN single point with electric field gradients (12 atoms, 968 k-points): 94 s on 4 vCPUs (Intel Xeon).", "r²SCAN single point with electric field gradients on a coarser k-mesh as a check (12 atoms, 432 k-points): 14 s on 4 vCPUs (AMD EPYC).", "r²SCAN single point (12 atoms, 432 k-points): 34 s on 4 vCPUs (AMD EPYC).", "Together these used 9.5 vCPU-minutes."]}}